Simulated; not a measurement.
{"formula": "Co3TeO8", "space_group": "P6_3mc", "property": "relaxed structure and formation energy", "method": {"name": "r²SCAN+U (U = 2.3 eV on Co)", "program": "dft", "known_error": "On oxides and halides with a U in our tests, it missed measured formation enthalpies by 0.03 eV per atom and volumes by 1% on average. Its competing phases and elements may have used any of our builds. Put on one zero, their energies agreed within 0.13 meV per atom in nine of ten, but about one magnetic run in fifty ended in another state."}, "notes": ["A learned potential took the relaxation's first steps, and DFT finished it. No distortion of lower symmetry was looked for, except any that an order of spins or orbitals brings, so the crystal may be unstable against one.", "The values with spin–orbit coupling rest on a further run, with no atom moved and the spins started along c. All the others leave it out.", "The hull is built from a list of measured and predicted phases of these elements, in the same method. Most of those were relaxed by a learned potential and then loosely by DFT, which in a few left the potential's cell as it was.", "The energies of the metals with a U, and of O₂, F₂ and Cl₂, each have a shift that is fitted to measured formation enthalpies.", "A label such as O1 counts that element's sites, in the structure's order.", "The formation energy is relative to Co's fitted energy, trigonal Te and O₂'s fitted energy.", "The relaxed crystal is itself among the listed phases, one from the Materials Project.", "r²SCAN+U can choose the wrong magnetic order, or give one to a crystal that really has none."], "caution": "Some of these results are doubtful; see the notes after them.", "structure": {"cell": {"a": 5.641, "c": 8.897}, "sites": [["Co", "6c", 0.1702, 0.8298, 0], ["Te", "2b", "1/3", "2/3", 0.2766], ["O", "2a", 0, 0, 0.0889], ["O", "2b", "1/3", "2/3", 0.896], ["O", "6c", 0.1628, 0.8372, 0.3804], ["O", "6c", 0.4833, 0.5167, 0.1238]], "relaxed_in": "r²SCAN+U (U = 2.3 eV on Co)", "before_relaxation": {"source": "a calculated one from the Alexandria database", "space_group": "P6_3mc", "cell": {"a": 5.699, "c": 9.027}, "sites": [["Co", "6c", 0.1703, 0.8297, 0], ["Te", "2b", "1/3", "2/3", 0.2771], ["O", "2a", 0, 0, 0.0866], ["O", "2b", "1/3", "2/3", 0.8971], ["O", "6c", 0.1608, 0.8392, 0.3791], ["O", "6c", 0.4838, 0.5162, 0.122]]}}, "values": {"formation_energy_eV_per_atom": -1.051, "energy_above_hull_meV_per_atom": 88, "band_gap_eV": 0.61, "gap_is_direct": false, "least_direct_gap_eV": 0.71, "density_g_per_cm3": 5.86, "volume_Å3_per_atom": 10.21, "magnetic_order": "ferromagnetic", "kind_of_order_is_decided_in_this_method": false, "net_moment_μB_per_formula_unit": 1.0, "formation_energy_with_spin_orbit_eV_per_atom": -1.046, "band_gap_with_spin_orbit_eV": 0.61, "dimensions_of_bonding": 3, "is_polar": true, "nearest_neighbours_Å": {"Co–O": 1.84, "Te–O": 1.9}, "neighbours": {"Co": "6 O (2 at 1.84, 2 at 1.89 and 2 at 1.95 Å) [CoO₆ octahedron, angles 80 to 99°]", "Te": "6 O (3 at 1.90 and 3 at 2.00 Å) [TeO₆ octahedron, angles 79 to 98°]", "O1": "3 Co at 1.84 Å", "O2": "3 Co at 1.84 Å", "O3": "1 Te at 1.90 Å and 2 Co at 1.95 Å", "O4": "2 Co at 1.89 Å and 1 Te at 2.00 Å"}, "shortest_distances_of_other_pairs_Å": {"Co–Co": 2.76}, "lowest_mixture_of_other_formulas": [{"formula": "CoTeO4", "space_group": "P2_1/c", "share_of_atoms": 0.5, "formation_energy_eV_per_atom": -1.258, "structure_is_from": "the Materials Project"}, {"formula": "Co3O4", "space_group": "Fd-3m", "share_of_atoms": 0.389, "formation_energy_eV_per_atom": -1.309, "structure_is_from": "the Materials Project"}, {"formula": "O2", "share_of_atoms": 0.111}], "energy_above_that_mixture_meV_per_atom": 88}, "notes_on_the_results": {"notes": ["Through its 6 O, Co shares edges with 4 Co and 1 Te, and corners with 2 Te. Through its 6 O, Te shares edges with 3 Co, and corners with 6 Co.", "Learned potentials relaxed some other structures of this formula and put them higher, and DFT didn't calculate them, so one may still be lower. The nearest is in space group R-3m, and is estimated to lie about 30 meV per atom higher.", "The magnetic order is undecided, since the lowest states are too close to rank with confidence.", "Occupations of the d shells' natural orbitals, out of 1 for each spin, with U = 2.3 eV on Co: Co, majority 0.99 × 3, 0.37, 0.35 and minority 0.99 × 2, 0.86, 0.36, 0.34.", "The band gap is indirect, from a point near k = (0.36, 0.26, 0) to Γ. Both edges of the gap belong to the minority spin. The least direct gap within one spin lies at a point near k = (0.35, 0.3, 0). Here k is in the reciprocal axes of the conventional cell.", "Where the moments lie on non-metals, the gap in r²SCAN+U can be far narrower than a hybrid functional's."]}, "run_times": {"relaxation_and_ground_state": ["The learned potential PET-OMat, first guess at the structure, which DFT may not use (24 atoms): 10 s on 4 vCPUs (AMD EPYC).", "r²SCAN+U single point, 7 runs (24 atoms): from 17 s (100 k-points, light settings) to 33 s (144 k-points, spin-polarised, light settings) on 4 vCPUs (AMD EPYC), summing to 3.0 min.", "r²SCAN+U single point, 17 runs (spin-polarised): from 16 s (24 atoms, 192 k-points, light settings) to 2.6 min (96 atoms, 48 k-points, light settings) on 16 vCPUs (AMD EPYC), summing to 14 min.", "r²SCAN+U search for the lowest filling of the orbitals, 2 runs (24 atoms, 18 k-points, spin-polarised, light settings): 3.6 to 19 min each on 4 vCPUs.", "r²SCAN+U relaxation, 3 runs (24 atoms, spin-polarised): from 26 s (100 k-points, 7 steps) to 18 min (196 k-points, 24 steps) on 16 vCPUs (AMD EPYC), summing to 25 min.", "r²SCAN+U single point with band energies, 5 runs (24 atoms, spin-polarised): from 20 s (75 k-points, bands at 17 k-points) to 42 s (294 k-points, bands at 67 k-points) on 16 vCPUs (AMD EPYC), summing to 2.5 min.", "r²SCAN+U+SOC single point with band energies (24 atoms, 75 k-points, bands at 17 k-points): 34 s on 16 vCPUs (AMD EPYC).", "Together these used 13 vCPU-hours."]}}